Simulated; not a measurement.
{"formula": "FeAs4", "space_group": "C2/m", "property": "spin–orbit splittings at the band edges", "method": {"name": "r²SCAN with spin–orbit coupling", "program": "dft", "known_error": "In our tests on 11 semiconductors with no atom heavier than tellurium, r²SCAN's split-off energies were typically 5% under the measured ones (in Carrier and Wei, arXiv:cond-mat/0403409), while its gaps are usually too narrow, and its spin splittings have had only one test against measurement (Sakano et al., arXiv:1205.3005)."}, "notes": ["The bands, and so the gap, were made self-consistent with spin–orbit coupling, with no atom moved.", "The crystal has an inversion, which with time reversal keeps every level twofold, so no band's spins are split.", "Coordinates of k are in the reciprocal axes of the conventional cell.", "The remaining notes are on the crystal's structure and ground state.", "r²SCAN puts the magnetic metals Cr, Fe and Co too low in energy beside many of their compounds, so one that has been made can seem unstable, most of all where that element is among its competing phases."], "caution": "The crystal's structure or ground state is in some doubt; see the notes after the results.", "structure": {"cell": {"a": 10.292, "b": 3.753, "c": 4.955, "beta": 108.92}, "sites": [["Fe", "2a", 0, 0, 0], ["As", "4i", 0.2209, 0, 0.323], ["As", "4i", 0.4419, 0, 0.2364]], "relaxed_in": "r²SCAN", "starting_structure": "a calculated one, made by putting other elements into a structure from the Materials Project or the Crystallography Open Database and relaxing it with the learned potential PET-OMat"}, "values": {"r²SCAN_gap_without_the_coupling_eV": 0.22, "r²SCAN_gap_with_the_coupling_eV": 0.22, "valence_top_at": "near k = (0.94, 0, −0.09)", "conduction_bottom_at": "zone-boundary point k = (0, 0, 0.5)", "valence_spin_splitting_meV": 0, "valence_spin_splitting_coefficient_α_eV_Å": 0, "conduction_spin_splitting_meV": 0, "conduction_spin_splitting_coefficient_α_eV_Å": 0}, "ground_state": {"method": "r²SCAN", "program": "dft", "energy_above_hull_meV_per_atom": 12, "magnetic_order": "none"}, "notes_on_the_results": {"notes": ["Without the coupling, neither edge is a threefold level that lies clear of the other bands, so no split-off energy is given.", "The remaining notes are on the crystal's structure and ground state.", "In r²SCAN, a gap as narrow as this crystal's is often half the real one, or less."]}, "run_times": {"this_property": ["r²SCAN+SOC single point with band energies (5 atoms, 200 k-points, with a search for the band edges over many further k-points): 10 s on 16 vCPUs (AMD EPYC)."]}}